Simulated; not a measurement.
{"formula": "Ba2BiAlS5", "space_group": "Cmc2_1", "property": "surface energy and band edges", "of": {"face": "(0 1 0)", "termination": "S, with Bi at 0.12 Å beneath it as cut"}, "method": {"name": "r²SCAN+rVV10 on a slab, with HSE06 for the band edges that are marked so", "program": "dft", "known_error": "In our tests on ten faces, ionisation energies were on average 0.4 eV off in HSE06 and 0.8 in r²SCAN, and up to 1.1 and 1.7 too low (MgO), and seven faces' affinities 0.3 and 0.4 eV off on average, and up to 0.9 and 1.2; the surface energy is untested."}, "notes": ["The band edges are the crystal's own, and leave out the face's states in the gap.", "The cut breaks 7.5 Ba–S (3.18 to 3.53 Å) and 3.8 Bi–S (2.59 Å) bonds per nm², for the two new faces together.", "The slab is bare and stoichiometric. A learned potential (PET-OMat) chose its cut and starting positions, from which r²SCAN+rVV10 relaxed it, with its middle held. A reconstruction may have been missed.", "The remaining notes are on the crystal's structure and ground state.", "Without spin–orbit coupling, the gap in r²SCAN+rVV10 of a compound of Pb, Bi or Po can be far wider than the real one, as it is in PbTe and Bi₂Te₃.", "With spin–orbit coupling a gap in r²SCAN+rVV10 is usually too narrow, so it needn't be nearer the real one than the gap without."], "caution": "The crystal's structure or ground state is in some doubt; see the notes after the results.", "structure": {"cell": {"a": 4.065, "b": 17.929, "c": 13.096}, "sites": [["Ba", "4a", 0, 0.1133, 0], ["Ba", "4a", 0, 0.1317, 0.3543], ["Bi", "4a", 0, 0.2027, 0.651], ["Al", "4a", 0, 0.4491, 0.2654], ["S", "4a", 0, 0.0264, 0.6791], ["S", "4a", 0, 0.2903, 0.0091], ["S", "4a", 0, 0.3255, 0.3072], ["S", "4a", 0, 0.346, 0.6748], ["S", "4a", 0, 0.4928, 0.9143]], "relaxed_in": "r²SCAN+rVV10", "starting_structure": "a calculated one from the Alexandria database", "slab": {"atoms": 54, "thickness_A": 26.9, "surface_cell": {"a": 4.07, "b": 13.1, "gamma": 90.0}}}, "values": {"surface_energy_J_per_m2": 0.64, "ionisation_energy_eV": 5.63, "electron_affinity_eV": 3.25, "ionisation_energy_hse06_eV": 5.86, "electron_affinity_hse06_eV": 3.08, "gap_at_face_eV": 1.77, "filled_surface_states_above_valence_top_eV": 0.5, "empty_surface_states_below_conduction_bottom_eV": 0.11, "tensile_surface_stress_averaged_over_directions_N_per_m": 0.5, "outer_atoms_move_out_from_slab_middle_A": {"S": -0.1}}, "ground_state": {"method": "r²SCAN+rVV10", "program": "dft", "energy_above_hull_meV_per_atom": 33, "magnetic_order": "none"}, "notes_on_the_results": {"notes": ["The values leave out spin–orbit coupling, which takes the crystal's gap from 2.38 to 1.92 eV, and can move both band edges.", "Another cut of this face gives 0.7 J/m².", "The remaining notes are on the crystal's structure and ground state.", "The crystal lies 33 meV per atom above another structure of this formula, one built by analogy with a form of Ba₂BiGaS₅, in space group Pnma."]}, "run_times": {"this_property": ["The learned potential PET-OMat, first guess at the structure, which DFT may not use (18 atoms): 13 s on 4 vCPUs (AMD EPYC).", "The learned potential PET-OMat, screening and relaxations of candidate slabs, 4 runs (at most 128 atoms): from 55 s (1 face) to 5.9 min (13 faces) on 16 vCPUs (AMD EPYC), summing to 9.5 min.", "r²SCAN+rVV10 relaxation in a fixed cell, 8 runs (cell with vacuum): from 54 s (36 atoms, 8 k-points, 8 steps) to 3.2 min (162 atoms, 2 k-points, 7 steps) on 16 vCPUs (Intel Xeon), summing to 16 min.", "r²SCAN+rVV10 single point, 15 runs: from 16 s (72 atoms, 2 k-points, cell with vacuum) to 4.1 min (162 atoms, 4 k-points, cell with vacuum) on 16 vCPUs, summing to 22 min.", "r²SCAN+rVV10 single point, 6 runs: from 19 s (36 atoms, 3 k-points, cell with vacuum) to 36 s (18 atoms, 48 k-points) on 4 vCPUs (Intel Xeon), summing to 3.0 min.", "r²SCAN+rVV10 single point with band energies, 4 runs (cell with vacuum): from 2.4 min (54 atoms, 10 k-points, bands at 21 k-points) to 14 min (162 atoms, 4 k-points, bands at 12 k-points) on 16 vCPUs (Intel Xeon), summing to 26 min.", "r²SCAN+rVV10 single point with band energies, 2 runs (18 atoms, 20 k-points, bands at 1 k-point): 23 to 24 s each on 4 vCPUs (Intel Xeon).", "HSE06 single point with band energies (18 atoms, 20 k-points, bands at 3 k-points): 42 s on 16 vCPUs (Intel Xeon).", "HSE06 single point, 4 runs (cell with vacuum): from 70 s (36 atoms, 3 k-points) to 3.0 min (108 atoms, 1 k-point) on 16 vCPUs (Intel Xeon), summing to 8.6 min.", "Together these used 22 vCPU-hours.", "These runs were for 6 cuts of its faces together."]}}